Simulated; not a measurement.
{"film": "amorphous ZrO₂", "gas": "Kr", "method": "Plane-wave PAW DFT in VASP 6.6.1, at Γ, in fixed periodic cells with one neutral molecule or atom of the gas. The learned potential PET-MAD-S 1.6, with D3, proposed the sites and paths, and chose the optimiser's steps. Any structure here was then relaxed on r²SCAN+rVV10's own forces, with a cutoff of 400 eV and VASP's standard PAW datasets for most non-metals. Those settings also gave the vibrations, and leave multiple bonds such as N₂'s about 1% too long. Energies are single points at those structures, with more accurate datasets and a cutoff of 600 eV, in r²SCAN+rVV10, rev-vdW-DF2, PBE0-D3(BJ) and r²SCAN. The last lacks long-range dispersion, and any of them may prefer another site or path than the first's. Spin is assumed to be absent. Energies have no zero-point or thermal term, unless they say so.", "cells": "The film is modelled by 6 periodic cells, with no surface, which were chosen from 12 for a low energy and a wide gap. First the learned potential PET-MAD-S 1.6 quenched them from the melt at a median of about 70 K/ps, with springs to keep hot anions from pairing. r²SCAN, in an earlier build of our DFT code, then aged each by keeping whichever of over 100 local disturbances lowered it, and r²SCAN+rVV10 relaxed it to zero stress. This case tried 5 of them, with their atoms relaxed again in VASP.", "check_against_measurements": "This case has no verdict of its own. r²SCAN+rVV10's medians, with zero-point energy, were compared with measurements by marks that were set beforehand. For He, Ne, H₂, O₂, Ar and N₂ in plain, melt-quenched amorphous SiO₂ they're 0.07 eV from silica glass's heats of solution on average, and five bind too strongly. That passes the mark of 0.1 eV, but is 64% of their mean size, so it shows little more than that they're small. SiO₂ of ordinary density that was built by bond switching does the same.", "known_errors": "These are in r²SCAN+rVV10, with percentages of the values' mean size. A case's cells scatter by 0.12 eV (33%) on average, as a standard deviation, so a median of five is itself rough. In cells of 22 films, nearly all of light elements, eight k-points, relaxing at the final settings, or single points in a second code (our DFT code) each moved the value by at most 0.006 eV (under 2%) on average, as did eight copies of the cell with one molecule, in the learned potential. A harder search from another seed found a site more than 0.05 eV lower in 1 of 30 cells, by 0.38 eV (57% of that one).", "film_alone": {"atoms_in_a_cell": {"O": 72, "Zr": 36}, "density_g_per_cm3": 5.53, "median_gap_at_Γ_eV": {"r²SCAN+rVV10": 4.04, "rev-vdW-DF2": 3.6, "PBE0-D3(BJ)": 5.9, "r²SCAN": 4.06}}, "definitions": "A cell's energy of solution is that of moving one molecule or atom from the vacuum to the lowest site found in that cell, and is negative where it binds. The gas has to stay whole, with no new covalent bond, though it may bind to a metal's ion, and H₂O, NH₃, HF and H₂ to any cation. The potential relaxed it from dozens of starts in each cell, and r²SCAN+rVV10 from the lowest few of those. A real film also has rare sites that cells so small lack, which could hold the first of a gas more tightly. The gas's vibrations are harmonic, with the film held. One whose force constant is negative or under 0.05 eV/Å² is listed as soft, and is raised to that wherever it's used. The film's strain energy is that of its atoms as they stand, with the gas taken away, minus the relaxed film's. Two of the film's atoms count as bonded up to 0.33 Å beyond their covalent radii's sum, but not a metal to a metal, Si or Ge, nor two cations that only share an edge. A bond is listed as broken or made only if their distance also changes by more than 0.5 Å.", "cells_with_a_value": 5, "median_energy_of_solution_eV": {"r²SCAN+rVV10": 1.94, "rev-vdW-DF2": 2.0, "PBE0-D3(BJ)": 1.76, "r²SCAN": 2.34}, "methods_with_dispersion_agree": {"on_the_sign": true, "spread_eV": 0.24, "as_a_percent_of_r²SCAN+rVV10's": 12}, "r²SCAN+rVV10's_median_with_the_gas's_zero-point_energy_eV": 1.97, "by_cell": {"cell 1": {"energy_above_the_free_gas_eV": {"r²SCAN+rVV10": 2.47, "rev-vdW-DF2": 2.51, "PBE0-D3(BJ)": 2.47, "r²SCAN": 2.89}, "r²SCAN+rVV10": {"zero-point_energy_above_the_free_gas's_eV": 0.03, "gas's_wavenumbers_per_cm": [110, 120, 200], "nearest_contacts_Å": "Kr···O 2.70, Kr···O 2.83, Kr···Zr 2.87, Kr···O 2.88, Kr···O 2.90, Kr···Zr 2.92", "gas's_Bader_charge": 0.0, "from_its_centre_to_the_untouched_film's_nearest_atom_Å": 1.62, "film's_largest_move_Å": "O 1.51", "film's_strain_energy_eV": 1.3, "part_of_that_which_stays_once_the_film_is_relaxed_without_the_gas_eV": 0.16, "film's_bonds_changed": {"broken": {"Zr–O": 3}, "made": {"Zr–O": 4}}, "film's_atoms_within_4_Å_of_that_centre": "O -1.34 -0.72 -2.23; O 1.08 1.07 -2.39; Zr 0.51 -2.13 1.86; O 2.33 -1.44 0.88; O -1.26 -1.16 2.34; Zr -0.94 1.36 -2.41; O 1.02 -0.27 2.75; O -2.47 1.22 -1.09; Zr -0.71 0.85 2.82; O 2.71 1.36 -0.07; O 0.98 2.16 1.89; O -0.12 2.94 -1.01; Zr -2.86 -0.88 -0.87; O 0.31 -3.16 -0.08; O -1.56 2.34 1.52; Zr 2.61 0.57 1.81; O 1.51 -1.93 -2.15; O -3.44 0.18 1.01; Zr 1.93 2.77 -1.37; Zr 2.81 -2.61 -0.67; O -2.84 -2.72 0.16; Zr -0.15 3.81 1.00; Zr 2.39 -0.28 -3.16"}}, "cell 2": {"energy_above_the_free_gas_eV": {"r²SCAN+rVV10": 1.61, "rev-vdW-DF2": 1.67, "PBE0-D3(BJ)": 1.59, "r²SCAN": 2.03}, "r²SCAN+rVV10": {"zero-point_energy_above_the_free_gas's_eV": 0.02, "gas's_wavenumbers_per_cm": [110, 130, 150], "nearest_contacts_Å": "Kr···O 2.70, Kr···O 2.77, Kr···O 2.78, Kr···O 2.92, Kr···O 2.94, Kr···O 3.01", "gas's_Bader_charge": -0.01, "from_its_centre_to_the_untouched_film's_nearest_atom_Å": 2.1, "film's_largest_move_Å": "O 0.69", "film's_strain_energy_eV": 0.76, "film's_bonds_changed": {"made": {"Zr–O": 1}}, "film's_atoms_within_4_Å_of_that_centre": "O -1.46 -1.74 -1.46; O -0.43 2.51 1.09; O 1.05 -0.88 2.42; O 1.62 1.95 -1.45; O 2.87 -0.60 -0.24; O 1.09 -0.70 -2.72; O -2.86 -0.34 0.91; Zr -2.03 1.45 1.81; Zr 0.30 3.29 -0.67; Zr -1.03 -0.93 -3.14; Zr -2.37 -2.49 0.18; Zr 2.89 -0.48 1.86; O -0.50 -3.46 0.62; O -2.52 0.62 -2.44; O 2.90 1.70 1.24; Zr 0.31 -2.73 2.40; O 1.36 -3.12 -1.63; O -1.57 -2.01 2.79; Zr 2.82 -1.70 -1.99; O -1.25 3.14 -1.89; O -0.32 1.04 -3.74; Zr -3.83 0.54 -0.88; Zr 3.63 1.38 -0.89"}}, "cell 3": {"energy_above_the_free_gas_eV": {"r²SCAN+rVV10": 1.94, "rev-vdW-DF2": 2.03, "PBE0-D3(BJ)": 1.76, "r²SCAN": 2.34}, "r²SCAN+rVV10": {"zero-point_energy_above_the_free_gas's_eV": 0.03, "gas's_wavenumbers_per_cm": [120, 130, 180], "nearest_contacts_Å": "Kr···O 2.70, Kr···O 2.73, Kr···O 2.74, Kr···O 2.82, Kr···O 2.87, Kr···O 2.87", "gas's_Bader_charge": 0.0, "from_its_centre_to_the_untouched_film's_nearest_atom_Å": 2.08, "film's_largest_move_Å": "O 0.65", "film's_strain_energy_eV": 0.76, "film's_bonds_changed": "none", "film's_atoms_within_4_Å_of_that_centre": "O -1.11 -1.07 -2.22; O -0.72 -2.58 0.50; O -0.97 0.87 2.41; O 0.73 2.73 0.13; O 2.44 0.67 1.37; O 2.26 -1.76 -0.27; Zr 2.39 1.56 -0.62; O -2.08 2.11 0.23; O 0.63 1.83 -2.46; Zr 0.73 2.02 2.42; Zr -0.92 2.84 -1.27; Zr -2.26 -2.12 -0.96; Zr -0.02 -0.09 -3.49; O -3.46 -0.37 -0.60; Zr 1.06 -3.42 0.02; O 3.22 0.30 -1.87; O -2.43 1.96 -2.38; Zr 3.30 -1.29 1.73"}}, "cell 4": {"energy_above_the_free_gas_eV": {"r²SCAN+rVV10": 1.94, "rev-vdW-DF2": 2.0, "PBE0-D3(BJ)": 1.84, "r²SCAN": 2.37}, "r²SCAN+rVV10": {"zero-point_energy_above_the_free_gas's_eV": 0.03, "gas's_wavenumbers_per_cm": [90, 150, 210], "nearest_contacts_Å": "Kr···O 2.53, Kr···O 2.77, Kr···O 2.81, Kr···Zr 2.85, Kr···O 2.86, Kr···O 2.89", "gas's_Bader_charge": 0.01, "from_its_centre_to_the_untouched_film's_nearest_atom_Å": 2.26, "film's_largest_move_Å": "O 0.49", "film's_strain_energy_eV": 0.6, "film's_bonds_changed": {"made": {"Zr–O": 1}}, "film's_atoms_within_4_Å_of_that_centre": "O 2.46 0.51 0.28; O -2.62 0.88 0.17; O 0.87 -2.17 1.56; Zr -2.48 -1.24 0.64; O -2.12 -0.96 -1.66; O -1.61 -0.52 2.35; O -0.04 0.53 -2.85; O -0.69 2.68 -1.07; Zr -1.99 1.17 -1.88; O 2.35 -1.82 -0.78; O -0.98 2.64 1.70; O -1.41 -3.03 0.52; Zr 2.74 -1.24 1.60; Zr 0.73 -3.45 -0.10; Zr 0.79 2.56 -2.45; Zr 3.33 -0.02 -1.45; Zr -0.08 -1.37 3.37; O -0.57 -3.14 -1.84; O 0.36 0.69 3.63; O 1.85 3.21 -0.57; Zr -0.89 -1.59 -3.32; Zr -2.39 1.59 2.55; Zr 0.20 3.84 0.70"}}, "cell 5": {"energy_above_the_free_gas_eV": {"r²SCAN+rVV10": 1.77, "rev-vdW-DF2": 1.85, "PBE0-D3(BJ)": 1.71, "r²SCAN": 2.18}, "r²SCAN+rVV10": {"zero-point_energy_above_the_free_gas's_eV": 0.03, "gas's_wavenumbers_per_cm": [100, 150, 200], "nearest_contacts_Å": "Kr···O 2.64, Kr···O 2.71, Kr···O 2.79, Kr···O 2.80, Kr···Zr 2.82, Kr···O 2.95", "gas's_Bader_charge": 0.01, "from_its_centre_to_the_untouched_film's_nearest_atom_Å": 2.2, "film's_largest_move_Å": "O 0.46", "film's_strain_energy_eV": 0.6, "film's_bonds_changed": "none", "film's_atoms_within_4_Å_of_that_centre": "O 2.09 0.91 -1.34; O 1.44 -2.28 0.26; O -2.77 0.18 -0.28; O -0.20 -0.87 2.65; Zr -2.21 -0.32 1.73; O -1.64 1.71 1.77; O -1.23 -2.52 -1.01; O 0.14 3.04 -0.18; Zr -1.93 2.37 -0.19; Zr 2.68 -1.11 -1.23; O 2.53 0.46 1.99; O -1.24 2.22 -2.07; Zr 0.75 2.42 -2.13; O 1.21 -1.91 -2.53; Zr -2.70 -1.26 -1.87; O -1.18 -0.74 -3.25; Zr 3.25 1.90 0.21; Zr 0.56 -3.51 -1.27; Zr 1.52 -0.13 3.59"}}}, "run_times": ["r²SCAN+rVV10 relaxation and vibrations of the free gas, in VASP (1 atoms): 47 s on 16 vCPUs (AMD EPYC).", "single points in r²SCAN+rVV10, then rev-vdW-DF2, then r²SCAN, then PBE0-D3(BJ), in VASP, 15 runs (1 to 109 atoms): 177 to 5,860 s each on 16 vCPUs (AMD EPYC, Intel Xeon).", "r²SCAN+rVV10 relaxation of the film alone, in VASP, 14 runs (108 atoms): 256 to 1,882 s each on 16 vCPUs (AMD EPYC, Intel Xeon).", "the search for sites and paths with the learned potential PET-MAD-S 1.6, 5 runs (109 atoms): 5,889 to 12,864 s each on 16 vCPUs (AMD EPYC, Intel Xeon).", "r²SCAN+rVV10 relaxation of the gas at a site, in VASP, 10 runs (109 atoms): 263 to 461 s each on 16 vCPUs (AMD EPYC, Intel Xeon).", "r²SCAN+rVV10 search for the saddle at a top, in VASP, 35 runs (109 atoms): 429 to 5,523 s each on 16 vCPUs (AMD EPYC, Intel Xeon).", "r²SCAN+rVV10 relaxations from both sides of the highest top, in VASP, 4 runs (109 atoms): 1,960 to 3,642 s each on 16 vCPUs (AMD EPYC, Intel Xeon).", "single points in r²SCAN+rVV10, in VASP, 9 runs (108 atoms): 376 to 644 s each on 16 vCPUs (AMD EPYC, Intel Xeon).", "r²SCAN+rVV10 vibrations of the gas in the held film, in VASP, 9 runs (109 atoms): 549 to 896 s each on 16 vCPUs (AMD EPYC, Intel Xeon)."]}